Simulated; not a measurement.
{"formula": "CaCl2", "space_group": "Pbcn", "property": "Bader charges", "method": {"name": "r²SCAN+rVV10, with Bader's analysis of the density", "program": "our DFT code", "known_error": "In our tests on over 100 crystals, our DFT code's and VASP's mean charges of an element differed by 0.01 e in the median, and by about 0.3 e at most, in perchlorates, where our DFT code's match a calculation with all the electrons."}, "notes": ["A Bader charge is not an oxidation state: in a salt it's usually smaller, and in an alloy it also counts how the atoms share the space.", "Our own script averages the atoms' charges, and gives any maximum of the density on a bond between two like atoms of a non-metal or metalloid to those atoms.", "The remaining notes are on the crystal's structure and ground state.", "A real form can lie above another if it is made at high pressure or temperature. DFT can also misrank two forms, as r²SCAN puts rutile above anatase, and hcp Co above bcc.", "The gap of a halide in r²SCAN+rVV10 is typically 25 to 35% too narrow, by our tests."], "caution": "The crystal's structure or ground state is in some doubt; see the notes after the results.", "structure": {"cell": {"a": 6.232, "b": 7.613, "c": 6.883}, "sites": [["Ca", "4c", 0, 0.1523, 0.25], ["Cl", "8d", 0.2408, 0.107, 0.5772]], "relaxed_in": "r²SCAN+rVV10", "starting_structure": "a calculated one from the Materials Project"}, "values": {"mean_charges_e": {"Ca": 1.61, "Cl": -0.81}, "mean_basin_volumes_Å3": {"Ca": 13.2, "Cl": 34.0}}, "ground_state": {"method": "r²SCAN+rVV10", "program": "our DFT code", "energy_above_hull_meV_per_atom": 8, "magnetic_order": "none"}, "notes_on_the_results": {"notes": ["The remaining notes are on the crystal's structure and ground state.", "The crystal lies 8 meV per atom above another structure of this formula, one built by analogy in space group Pbca."]}, "run_times": {"this_property": ["Our DFT code, r²SCAN+rVV10 single point with Bader charges (12 atoms, 120 k-points): 25 s on 4 vCPUs (AMD EPYC)."]}}